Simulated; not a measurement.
{"fragment": "Ir(cyclo[CCHCHCHCH])(cod)", "formula": "IrC13H16", "abbreviations": {"cod": "1,5-cyclooctadiene, C8H12"}, "face": "Ir(211)", "about": "Part of a network of reactions for the thermal atomic layer deposition of Ir on itself. The slab was cut from the crystal at rev-vdW-DF2's lattice (a = 3.859 Å), and is 8.5 Å thick, with its lowest 50% of atoms held. It has (111) terraces three atoms wide, between (100) steps. In rev-vdW-DF2's tests of this slab with Cl, CO and an adatom, a finer k-mesh than the energies' moved an energy of adsorption by up to 0.008 eV (0.4%), a wider cell (where the site was the same) by 0.009 eV (0.5%), and more held layers by 0.02 eV (1.2%), where the percentages are of those energies' mean size.", "method": "Plane-wave PAW DFT. rev-vdW-DF2 made the structures and vibrations, from starts that learned potentials proposed, and r²SCAN+rVV10, optB88-vdW and RPBE are single points on those structures. optB88-vdW is close kin to rev-vdW-DF2, so their agreement shows little, and RPBE has no dispersion, so it binds large fragments too weakly. A star marks what is adsorbed. Each fragment is alone in its cell on a clean face, where a film that grows is crowded and rough. Energies are electronic, with no zero-point energy unless they say so. The slab is Ir120, with its lowest 60 atoms held, in a cell of 1.82 nm² by 27.5 Å, with a dipole correction. Its k-mesh is 2×2 shifted for structures and 2×2 shifted for energies, which are extrapolated from a Gaussian smearing of 0.2 eV. Each energy had a search for lower electronic states. rev-vdW-DF2's also tested for a magnet, and the other methods have spin only where it found one. Free molecules and solids were relaxed in rev-vdW-DF2 too, in cells and meshes of their own, and each method has one cutoff for them and the slab. Atoms count as bonded within 1.22 times the sum of their covalent radii plus 0.1 Å, and hollows of different stacking aren't told apart. Wavenumbers are with the slab held still, so by the reduced mass the stretch of a bond to one of its atoms is too low, by up to about half where that atom is much the lighter.", "search": "The learned potential PET-MAD relaxed 112 starts, which were made by docking it at random sites. It then tried 96 changes to the lowest. Another learned potential relaxed 144 more starts. DFT relaxed 2 of the proposed structures.", "known_errors": ["Against 9 binding energies of H, O and small molecules on Ru, Rh and Ir, derived from measurements, the mean absolute error was 0.33 eV (29% of the mean size) in rev-vdW-DF2, 0.49 (43%) in r²SCAN+rVV10, 0.33 (29%) in optB88-vdW and 0.29 (25%) in RPBE. In rev-vdW-DF2, all of them were too strong. RPBE's error is mostly that of NH₃ and two alkanes, which it binds too weakly or not at all. In rev-vdW-DF2, 7 differences between them of over 0.2 eV (0.61 on average) were 25% off, and 100% had the right sign. So rev-vdW-DF2 missed our pass mark (0.2 eV and 25%, with differences under 50% off and 85% right in sign). Trends between faces are barely tested. No measured case had a halogen, a precursor or a large ligand, or was on Mo or a compound.", "In all 26 whole reactions that were checked against tabulated enthalpies (of metal halides, carbonyls and RuO₄), all four methods put the way from the gaseous precursor to the film too far uphill, by a mean 1.6 to 1.9 eV a molecule (47% to 57% of the mean size). Their spread doesn't show this error, and how it's shared among the steps is unknown.", "A random 75 early fragments were searched again, about three times as hard and from another seed. In rev-vdW-DF2 that found a state over 0.1 eV lower (3% of a mean formation energy) in 6 of them, by at most 0.8 eV. The larger ones among them had had about 50 to 65 starts on PET-MAD, where later ones have 112."], "first_starts_that_became_something_else_on_PET-MAD": {"Ir(cyclo[CCH2CH2CHCHCH2CH2CH])(cyclo[CCHCHCHCH])* + H*": 4, "IrH(cyclo[CCH2CH2CHCHCH2CH2CH])(cyclo[CCHCHCHCH])*": 2, "Ir(cyclo[CCHCCHCH])(cod)* + H*": 2, "Ir(cyclo[CCCHCHCH])(cod)* + H*": 2, "others": 2}, "formation_energy_eV": {"reaction": "Ir(solid) + 13 CH4(g) → Ir(cyclo[CCHCHCHCH])(cod)* + 18 H2(g)", "rev-vdW-DF2": 9.64, "r²SCAN+rVV10": 10.7, "optB88-vdW": 9.79, "RPBE": 14.29, "range": "4.65 eV, 42% of their mean size (1.06 eV without RPBE)", "signs": "agree"}, "in_rev-vdW-DF2": {"bonded": "Ir to 5 Ir; C to 1 Ir (×7)", "bonds_to_the_slab_Å": {"Ir1–Ir(s)": [2.59, 2.71, 2.73, 2.81, 2.87], "C2–Ir(s)": [2.16], "C14–Ir(s)": [2.13], "C22–Ir(s)": [2.15], "C23–Ir(s)": [2.19], "C25–Ir(s)": [2.23], "C27–Ir(s)": [2.23], "C29–Ir(s)": [2.19]}, "own_bonds_Å": {"Ir1–C4": 2.13, "C2–C4": 1.5, "C4–C6": 1.54, "C6–C9": 1.54, "Ir1–C12": 2.13, "C9–C12": 1.53, "C12–C14": 1.5, "C14–C16": 1.53, "C2–C19": 1.52, "C16–C19": 1.55, "Ir1–C22": 2.11, "C22–C23": 1.51, "C23–C25": 1.44, "C25–C27": 1.47, "C22–C29": 1.5, "C27–C29": 1.44}, "bader_charge_e": -0.17, "bader_charges_e": {"Ir1": 0.36, "C2": -0.11, "C4": -0.09, "C6": 0.04, "C9": 0.05, "C12": -0.07, "C14": -0.11, "C16": 0.04, "C19": 0.04, "C22": -0.21, "C23": -0.1, "C25": -0.09, "C27": -0.09, "C29": -0.1}, "work_function_eV": {"clean": 5.53, "with_it": 4.62}, "d_band_centre_of_the_bonded_atoms_when_clean_eV": -2.05, "largest_move_of_a_slab_atom_Å": 0.15, "wavenumbers_cm-1": "54 70 84 107 115 132 142 151 208 223 227 247 267 304 309 335 393 407 418 438 508 523 556 573 617 632 682 731 745 758 767 778 790 792 801 835 840 866 881 897 926 944 952 968 982 982 1000 1012 1032 1036 1066 1075 1104 1125 1154 1191 1197 1211 1221 1237 1242 1258 1274 1288 1296 1300 1311 1332 1334 1340 1408 1423 1429 1448 2741 2814 2875 2895 2904 2927 2931 2941 2950 2961 2971 2982 3072 3075 3094 3105", "structure_Å": "Ir1 0.00 0.00 0.93; C2 -2.30 0.95 2.26; H3 -2.78 1.95 2.36; C4 -0.85 1.03 2.60; H5 -0.49 2.07 2.45; C6 -0.38 0.44 3.93; H7 0.41 1.08 4.34; H8 -1.21 0.47 4.67; C9 0.16 -0.99 3.76; H10 1.26 -0.98 3.85; H11 -0.20 -1.67 4.55; C12 -0.19 -1.55 2.38; H13 0.54 -2.32 2.06; C14 -1.58 -2.07 2.17; H15 -1.58 -3.19 2.27; C16 -2.70 -1.55 3.07; H17 -2.37 -1.72 4.11; H18 -3.58 -2.20 2.92; C19 -3.19 -0.08 2.95; H20 -3.38 0.29 3.97; H21 -4.17 -0.07 2.45; C22 2.01 0.39 1.47; C23 3.09 -0.60 1.83; H24 2.86 -1.63 2.11; C25 4.29 0.10 2.21; H26 5.11 -0.33 2.79; C27 3.99 1.54 2.21; H28 4.58 2.26 2.79; C29 2.62 1.72 1.84; H30 2.00 2.57 2.13; Ir(s) -0.38 1.31 -1.41; Ir(s) 0.18 -1.41 -1.40; Ir(s) 2.00 0.38 -0.67; Ir(s) -2.55 0.84 0.12; Ir(s) -2.03 -1.85 0.10; Ir(s) 4.42 -0.55 0.09; Ir(s) 3.85 2.19 0.09"}, "doubts": ["Some of these results are doubtful; see the notes after them."], "notes_on_the_results": {"doubts": ["It has a ring that lies on the slab, and holds its Ir by only one carbon, so it's well on the way to splitting.", "In DFT 1 of its 2 starts didn't stay whole, and the lowest of those became Ir(cyclo[CCH2CH2CHCHCH2CH2CH])(cyclo[CCHCHCHCH])* + H*, so this minimum may be a high and short-lived one, whose energy is no guide to how strongly the face binds it."]}, "run_times": ["a search for a fragment's poses with the learned potential PET-MAD (150 atoms): 1,987 s on 16 vCPUs (AMD EPYC).", "relaxations with a learned potential, and not DFT (150 atoms): 38 s on one shared H100.", "rev-vdW-DF2 relaxation of a slab, 3 runs (120 to 150 atoms): 117 to 2,663 s each on 16 vCPUs (AMD EPYC, Intel Xeon).", "rev-vdW-DF2 single point on a slab, with a search for lower electronic states, 3 runs (120 to 150 atoms): 104 to 699 s each on 16 vCPUs (AMD EPYC).", "r²SCAN+rVV10 single point on a slab, with a search for lower electronic states, 2 runs (120 to 150 atoms): 311 to 369 s each on 16 vCPUs (AMD EPYC).", "optB88-vdW single point on a slab, with a search for lower electronic states, 2 runs (120 to 150 atoms): 120 to 130 s each on 16 vCPUs (AMD EPYC).", "RPBE single point on a slab, with a search for lower electronic states, 2 runs (120 to 150 atoms): 76 to 155 s each on 16 vCPUs (AMD EPYC).", "rev-vdW-DF2 force constants of an adsorbate by finite differences in the DFT code, 5 runs (150 atoms): 1,478 to 6,258 s each on 16 vCPUs (AMD EPYC, Intel Xeon)."]}